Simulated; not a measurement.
{"formula": "Eu2SiSe4", "space_group": "P2_1/m", "property": "magnetic ordering temperature, exchange couplings and magnons", "method": {"name": "r²SCAN+U (U = 5.4 eV on Eu) linear response, with a classical Monte Carlo", "program": "The DFT code and UppASD 6.0.2", "known_error": "It gave 0.5 to 2.9 times the measured one, and came within a quarter for none."}, "notes": ["These values belong to the calculated collinear order, which may well not be the real one, and another order would have others.", "The spins are turned slightly, with all the electrons free to relax, and the energy is mapped on E = −Σ J e·e over pairs of unit vectors, so a positive J favours parallel spins.", "The model leaves out anisotropy, which can hold a collinear order against a small gain.", "The Curie–Weiss temperature is much rougher than an ordering temperature, and can have the wrong sign where couplings compete.", "A coupling's neighbours are the number of such pairs that an atom of its first site has, on average.", "With the same couplings, quantum spins S would have mean-field and Curie–Weiss temperatures (S + 1)/S times as large as these classical ones.", "The model leaves out the spins' dipolar energy, which matters where they order at a few kelvin.", "With a U the couplings and magnons may still be too strong. Classical spins order too low, which can hide that in the temperature.", "An element's sites are numbered as they come in the structure.", "The remaining notes are on the crystal's structure and ground state.", "r²SCAN can make the volume of a compound of divalent Eu 5% too small.", "r²SCAN puts europium's filled 4f states too high, so the real gap may be much wider than r²SCAN's.", "r²SCAN+rVV10 can choose the wrong magnetic order, or give one to a crystal that really has none."], "caution": "Some of these results are doubtful; see the notes after them.", "structure": {"cell": {"a": 6.822, "b": 6.859, "c": 8.308, "beta": 107.9}, "sites": [["Eu", "2e", 0.2262, 0.25, 0.0553], ["Eu", "2e", 0.2614, 0.25, 0.5662], ["Si", "2e", 0.7759, 0.25, 0.1984], ["Se", "2e", 0.5867, 0.25, 0.3806], ["Se", "2e", 0.6006, 0.25, 0.9188], ["Se", "4f", 0.0022, 0.0046, 0.7414]], "relaxed_in": "r²SCAN+rVV10", "starting_structure": "a calculated one from the Open Quantum Materials Database"}, "values": {"curie_temperature_K": null, "mean_field_temperature_K": null, "curie_weiss_temperature_K": -5.1, "model_keeps_the_order": false, "magnon_bandwidth_meV": null, "mean_spins_with_what_they_induce_μB": {"Eu1": 7.0, "Eu2": 7.0}, "chief_couplings": [{"pair": "Eu1–Eu2", "distance_Å": 4.14, "neighbours": 1, "J_meV": 0.51}, {"pair": "Eu1–Eu2", "distance_Å": 4.18, "neighbours": 1, "J_meV": 0.43}, {"pair": "Eu1–Eu2", "distance_Å": 6.24, "neighbours": 2, "J_meV": -0.68}, {"pair": "Eu1–Eu2", "distance_Å": 6.26, "neighbours": 2, "J_meV": -0.7}, {"pair": "Eu1–Eu1", "distance_Å": 4.51, "neighbours": 2, "J_meV": 0.17}, {"pair": "Eu2–Eu2", "distance_Å": 5.08, "neighbours": 2, "J_meV": -0.07}]}, "ground_state": {"method": "r²SCAN+rVV10", "program": "dft", "energy_above_hull_meV_per_atom": 60, "magnetic_order": "ferromagnetic", "kind_of_order_is_decided_in_this_method": false}, "notes_on_the_results": {"notes": ["Europium's couplings are weak, so they can be sensitive to the PAW data, to the U, and to the orbitals on which that acts, which here are orthogonalised pseudo-atomic ones.", "In this calculation it is an insulator.", "All of one atom's couplings add up to: Eu1 −1.02, Eu2 −1.61 meV. The model fades them out between 7 and 14 Å, and each sum is of the faded ones, though the chief couplings are given whole. Couplings that aren't listed change these sums markedly.", "Cooled in UppASD, the model ends in another collinear order, 2.5 meV per spin below this order. In that state the Eu1–Eu2 pairs at 6.24 Å that are parallel in this order have a mean cosine of −1.00, and the Eu1–Eu2 pairs at 6.26 Å that are parallel in this order have a mean cosine of −1.00.", "In a classical Monte Carlo (UppASD) the cooled state orders at 10 K, against 15 K in mean field. Since that state isn't the collinear order that was calculated, neither of its temperatures is given as a value. Couplings from small turns may not hold so far from the calculated order, so they suggest only that turning some spins would lower it.", "The response is on a k-mesh of 60 points, with a smearing of 0.05 eV.", "The remaining notes are on the crystal's structure and ground state.", "Learned potentials relaxed some other structures of this formula and put them higher, and DFT didn't calculate them, so one may still be lower.", "The magnetic order is undecided, since the lowest states are too close to rank with confidence.", "The gap depends on the order: in r²SCAN+rVV10 and on the same k-points, another state, with opposed spins and no net moment, has a gap that is 0.18 eV wider."]}, "run_times": {"this_property": ["r²SCAN+U single point (14 atoms, 48 k-points, spin-polarised, light settings): 30 s on 4 vCPUs (Intel Xeon).", "r²SCAN+U single point with exchange couplings (14 atoms, 60 k-points, spin-polarised): 4.0 min on 16 vCPUs (Intel Xeon).", "UppASD, classical Heisenberg Monte Carlo temperature scan with the model's ground state (4 spins and 232 couplings per cell, supercells of some thousands of spins): 2.3 min on 2 vCPUs (AMD EPYC).", "Together these used 70 vCPU-minutes."]}}